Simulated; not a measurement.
{"formula": "Bi2O2Se", "space_group": "I4/mmm", "property": "the electronic and static permittivities, Born charges and optical vibrations at Γ", "method": {"name": "the dielectric response, starting from the crystal as relaxed in HSEsol", "program": "our DFT code", "run_in": "HSEsol", "as_run": ["Our DFT code calculated the response to a field and the vibrations at Γ by perturbation theory in HSEsol, for the relaxed crystal."], "by_quantity": ["birefringence: HSEsol, of the electrons alone, at long wavelengths; in size", "refractive index: HSEsol, of the electrons alone, at long wavelengths"], "in_general": "Perturbation theory gives the electronic permittivity and, except in most magnets, the Born charges. Where it can't take the ground state's functional, another stands in. Harmonic vibrations give the ions' part. Against measurements, r²SCAN's electronic permittivity was typically 5% off (HSE06's 2%), at worst 31% high or 66% low, and the top frequency 3%. Across 120 crystals, r²SCAN's static permittivity was typically 4% off below 20, and 21% above. Our DFT code gives the electrons' response and force constants. A repeat uses VASP. Our own scripts take slopes where runs give only forces or Berry phases, impose symmetry and sum rules, find the modes, and apply Gonze and Lee's formulas."}, "notes": ["Our DFT code calculated the response to a field and the vibrations at Γ by perturbation theory in HSEsol, for the relaxed crystal."], "values": {"electronic_permittivity": 10.56, "static_permittivity": 202.8, "refractive_index": 3.25, "birefringence": 0.402, "lowest_optical_vibration_at_Γ_in_cm⁻¹": 46, "highest_vibration_at_Γ_without_the_longitudinal_shift_in_cm⁻¹": 449, "highest_vibration_at_Γ_with_the_longitudinal_shift_in_cm⁻¹": 539}, "structure": {"cell": {"a": 3.844, "c": 12.084}, "sites": [["Bi", "4e", 0, 0, 0.3532], ["O", "4d", 0, 0.5, 0.25], ["Se", "2a", 0, 0, 0]], "relaxed_in": "HSEsol", "starting_structure": "a calculated one from the Materials Project"}, "notes_on_the_results": {"notes": ["Electronic permittivity ε∞, with the ions held: 11.42 in the plane of a and b and 8.86 along c, with a mean of 10.56. Well below the gap and above the vibrations, the mean gives a refractive index of 3.250, and the birefringence is 0.402, with the lower index for a field along c.", "Born charges in e, as means over directions: Bi +5.92, O −4.02, Se −3.80 (principal values −4.19, −4.19 and −3.03).", "Static permittivity, with the ions free and the cell held: 241 in the plane of a and b and 126 along c, with a mean of 203. Of the 192 that the ions add to the mean, 144 comes from the vibration at 46 cm⁻¹ (kinetic energy 79% Se and 19% Bi) and 37.0 from that at 53 cm⁻¹ (79% Se and 18% Bi). The polar vibrations' mean frequency, weighted by what each adds and taken over inverse squares, is 49 cm⁻¹.", "Optical vibrations at Γ, without the longitudinal shift, in cm⁻¹: 46* (×2), 53*, 68 (×2), 172, 268* (×2), 378, 400*, 449 (×2). Those marked * are infrared-active. The lowest one's kinetic energy is 79% Se and 19% Bi, and the highest one's 100% O. With the field that a long polar wave brings, the highest frequency in any direction is 539 cm⁻¹, and that vibration's kinetic energy is 93% O."]}, "run_times": {"this_calculation": ["Our DFT code, HSEsol DFPT Γ-point phonons with their ground state (5 atoms, 147 k-points): 48 min on 16 vCPUs (AMD EPYC).", "Our DFT code, HSEsol single point (5 atoms, 75 k-points): 14 s on 16 vCPUs (Intel Xeon).", "Our DFT code, HSEsol DFPT permittivity and Born charges with their ground state (5 atoms, 75 k-points, 1,008-point k-mesh for the field's response in a reduced basis, 2,816-point k-mesh for the sum of the electric susceptibility, 3×3×3 k-mesh for the exact exchange in that response): 6.1 min on 32 vCPUs (AMD EPYC).", "Together these used 16 vCPU-hours."]}}